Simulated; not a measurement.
{"formula": "NdMnAsO", "space_group": "P4/nmm", "property": "effective masses", "method": {"name": "r²SCAN without spin–orbit coupling or phonons, as the bare bands' conductivity masses, averaged over each edge's carriers at 300 K", "program": "Our DFT code and BoltzTraP2 26.3.1", "known_error": "We have no test on magnets or on bands as narrow as its electrons', whose masses depend strongly on the functional, and whose real carriers often hop as small polarons."}, "notes": ["A carrier's mass is the harmonic mean over directions.", "The distance to the next band is the least at one k-point, among the states within 0.1 eV of the edge.", "Real 4f levels, which are left out, can lie within the gap, and then take the place of a band edge.", "The moments are held in their order, which a real crystal may have lost at 300 K. Another order, even of nearly the same energy, can halve or double a heavy mass.", "The remaining notes are on the crystal's structure and ground state.", "Nd is calculated as trivalent, with its 4f electrons held in the core, so their moment and levels are left out. Its PAW file is pslibrary's, regenerated with an added f projector that was set by agreement with VASP.", "r²SCAN can choose the wrong magnetic order, or give one to a crystal that really has none."], "caution": "Some of these results are doubtful; see the notes after them.", "structure": {"origin_choice": 2, "cell": {"a": 4.066, "c": 8.962}, "sites": [["Nd", "2c", 0.25, 0.25, 0.3698], ["Mn", "2a", 0.75, 0.25, 0], ["As", "2c", 0.25, 0.25, 0.8308], ["O", "2b", 0.75, 0.25, 0.5]], "relaxed_in": "r²SCAN", "starting_structure": "a calculated one from the Materials Project"}, "values": {"electron_mass_mₑ": 3.5, "electron_masses_by_direction_mₑ": {"in the ab plane": 2.7, "along c": 9.2}, "electron_density_of_states_mass_mₑ": 7.6, "effective_density_of_conduction_states_at_300_K_per_cm3": 5.3e+20, "conduction_bottom_at": "M", "distance_to_the_next_conduction_band_of_its_spin_eV": 0.0, "hole_mass_mₑ": 0.73, "hole_masses_by_direction_mₑ": {"in the ab plane": 0.5, "along c": 16}, "hole_density_of_states_mass_mₑ": 2.6, "effective_density_of_valence_states_at_300_K_per_cm3": 1.1e+20, "valence_top_at": "Γ", "distance_to_the_next_valence_band_of_its_spin_eV": 0.0}, "ground_state": {"method": "r²SCAN", "program": "our DFT code", "energy_above_hull_meV_per_atom": 0, "magnetic_order_without_4f_moments": "antiferromagnetic"}, "notes_on_the_results": {"notes": ["Two bands of one spin meet at the conduction bottom.", "Two bands of one spin meet at the valence top.", "The gap of these bands, 0.90 eV, is well under HSE06's, 1.60, but HSE06 can overstate the gaps of such compounds, so either may be the nearer.", "The remaining notes are on the crystal's structure and ground state.", "Without a U, the gap in r²SCAN of a compound with moments on an open d shell can be several times too narrow."]}, "run_times": {"this_property": ["Our DFT code, r²SCAN single point with band energies, 2 runs (8 atoms, 294 k-points, spin-polarised): 19 s (bands at 2 k-points) and 35 s (bands at 50 k-points) on 4 vCPUs (AMD EPYC).", "Our DFT code, r²SCAN single point with band energies, 5 runs (8 atoms, 294 k-points, spin-polarised): from 17 s (bands at 248 k-points) to 31 s (bands at 320 k-points) on 16 vCPUs (AMD EPYC), summing to 2.0 min.", "BoltzTraP2, band interpolation and Boltzmann transport (8 atoms, 10 bands, 702 irreducible k-points): 24 s on 4 vCPUs (Intel Xeon).", "Together these used 37 vCPU-minutes."]}}